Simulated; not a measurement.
{"formula": "AuSbI4", "space_group": "C2/c", "property": "orbital make-up of the electronic states", "method": {"name": "r²SCAN+rVV10, with Löwdin's projections of the states", "program": "our DFT code", "known_error": "In our tests on 61 crystals, our DFT code and VASP agreed within 0.05 eV on a centre and 1 point on a share nine times in ten, but another choice of orbitals often changes a share by 10 to 60% of itself, and typically moves a centre by 0.1 eV, or by 0.3 for an early metal's d and 0.7 for a metal's p."}, "notes": ["Our DFT code projects the states on free atoms' orbitals, made orthogonal by Löwdin's method, and our own script averages over energy, so counts and shares are approximate.", "A shell's centre is the mean energy of the middle 80% of its filled states, over all its element's atoms, and its marks are the means around their 10% and 90% points. Its count includes its share of the bonds, so a formally empty shell has one too.", "Energies are from the valence-band top, and states are counted down to −12 eV, or −17 for Sb 5s, Sb 5p and I 5p. A shell may have gaps between its marks, so its centre is a mean and needn't be a level. Weight in a distant band can pull a mark far out, and the centre too.", "The shares of the highest filled and the lowest empty state are means over any states that are degenerate with them. Those within 0.3 eV can differ, since a flatter band nearby can outweigh that state.", "The rest of the states lies in shells that aren't named, such as most elements' outer s, or in no orbital, as between the atoms. Most metals' empty p shells aren't projected on, so their neighbours' counts and shares take in part of that weight.", "These states are calculated without spin–orbit coupling, which would split Au 5d, I 5p and Sb 5p.", "The remaining notes are on the crystal's structure and ground state.", "In our tests on compounds of Rh, Ir, Pd, Pt or Au with oxygen or a halogen, the gap in r²SCAN+rVV10 was typically 30 to 50% narrower than HSE06's, which may itself be too wide.", "With spin–orbit coupling a gap in r²SCAN+rVV10 is usually too narrow, so it needn't be nearer the real one than the gap without."], "structure": {"cell": {"a": 7.059, "b": 20.969, "c": 7.397, "beta": 95.09}, "sites": [["Au", "4e", 0, 0.1538, 0.25], ["Sb", "4e", 0, 0.552, 0.25], ["I", "8f", 0.2497, 0.4494, 0.4392], ["I", "8f", 0.2286, 0.3435, 0.9583]], "relaxed_in": "r²SCAN+rVV10", "starting_structure": "a calculated one from the Alexandria database"}, "values": {"filled_shells": {"Au 5d": {"electrons_per_atom": 9.7, "centre_eV": -2.44, "lower_mark_eV": -4.1, "upper_mark_eV": -1.1}, "Sb 5s": {"electrons_per_atom": 2.0, "centre_eV": -8.25, "lower_mark_eV": -12.0, "upper_mark_eV": -0.9}, "Sb 5p": {"electrons_per_atom": 2.4, "centre_eV": null, "lower_mark_eV": null, "upper_mark_eV": -1.9}, "I 5p": {"electrons_per_atom": 5.2, "centre_eV": -2.01, "lower_mark_eV": -4.2, "upper_mark_eV": -0.5}}, "shares_within_0.3_eV_of_the_valence_band_top_percent": {"I 5p": 76, "Au 5d": 11, "Sb 5s": 10, "the rest": 2}, "shares_within_0.3_eV_of_the_conduction_band_bottom_percent": {"Sb 5p": 57, "I 5p": 34, "Au 5d": 1, "the rest": 8}, "shares_of_the_highest_filled_state_percent": {"I 5p": 74, "Au 5d": 14, "Sb 5s": 9, "the rest": 2}, "shares_of_the_lowest_empty_state_percent": {"Sb 5p": 60, "I 5p": 32, "the rest": 8}}, "ground_state": {"method": "r²SCAN+rVV10", "program": "our DFT code", "energy_above_hull_meV_per_atom": 81, "magnetic_order": "none"}, "notes_on_the_results": {"notes": ["Part of Sb 5p lies far down, among the s bands, which pull its lower mark down to −10.0 eV, and can pull its centre too, which comes out at −3.93 eV, so neither is given as a value."]}, "run_times": {"this_property": ["Our DFT code, r²SCAN+rVV10 single point with density of states (12 atoms, 4×4×4 k-mesh, 648-point k-mesh for the density of states): 1.8 min on 16 vCPUs (Intel Xeon)."]}}